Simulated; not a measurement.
{"reaction": "Mn(MeCp)(CO)3 → Mn(MeCp)(CO)2 + CO", "what": "Loss of CO from tricarbonyl(methylcyclopentadienyl)manganese as a neutral molecule, in the gas", "ligands": {"MeCp": "methylcyclopentadienyl", "CO": "carbonyl"}, "about": "Each species is calculated as one uncharged molecule in vacuum, in its lowest form found, whatever its form in a real solid, liquid or vapour. Molecules are chosen to fill series, and some have never been made.", "method": {"program": "The DFT code, in Gaussian basis sets, with all electrons and scalar relativity (X2C).", "structures": "Shapes, conformers and spins were searched with the learned potential OrbMol-v2. The lowest few of each spin were then relaxed in PBE0-D3(BJ), which also gave the harmonic vibrations. That used x2c-TZVPPall on C and H, and the energies' basis on other atoms.", "energies": "Single points on those structures, each with a search for lower electronic states, in x2c-TZVPPall (quadruple zeta from K on) with added diffuse functions, and with no counterpoise correction. Open shells are unrestricted, and so is a singlet where that lowers it. Each species has the spin that is lowest in ωB97M-V, which is the main method. ωB97M(2) is a double hybrid. Its second-order term can fail badly for a partly filled d shell, above all in the first row.", "CCSD(T)": "On restricted Hartree–Fock orbitals, in x2c-TZVPPall, plus MP2's change on going to x2c-QZVPPall with added diffuse functions. Hf to Hg instead have cc-pwCVTZ-PP and cc-pwCVQZ-PP, with core potentials. The valence is correlated, with any shells just under it, and the rest is frozen. It isn't extrapolated to a complete basis.", "thermal_terms": "An ideal gas at 1 bar, of rigid rotors with PBE0-D3(BJ)'s unscaled harmonic vibrations. The entropy of modes under about 100 cm⁻¹ is damped by Grimme's formula. Only one conformer counts, so entropies and free energies of floppy molecules are rough. All the methods share these terms, and the spin–orbit shift.", "charges_and_bond_orders": "Intrinsic charges and spin populations come from the DFT code's own form of intrinsic atomic orbitals, and bond orders are Wiberg–Mayer indices in similar orbitals.", "spin_orbit_coupling": "Only degenerate radicals' first-order lowering is counted, from their PBE0 orbitals, or for a free atom from the DFT code's built-in PBE atom."}, "check_against_measurements": "On 25 measured binding enthalpies of neutral ligands (mostly CO on transition metals, and amines and ethers on group 13), ωB97M-V is off by a mean of 13 kJ/mol (12%), and misses the marks that were set beforehand. Its changes between like molecules are 52% off, and 23 of the 27 clear ones have the right sign. The other methods' mean errors are PBE0-D3(BJ) 14% (a miss), r²SCAN-D4 17% (a miss), ωB97M(2) 27% (a miss), CCSD(T) 9.9% on 18. CCSD(T)'s leaves out 2 cases with a free Cu atom or opposed spins, withheld by a rule made after this check showed that such values can be far off.", "check_of_the_search": "Of 139 random reactions that were searched again, with 2.5 times the effort and other random starts, 0 of 263 species and 2 of 32 saddles came out over 4 kJ/mol lower. The largest fall in a barrier was 41 kJ/mol (13%). The reaction enthalpies moved by a mean of 0.1 kJ/mol (0.04%). That leaves out 1 whose repeat hadn't ended.", "doubts": ["Some of these results are doubtful; see the notes after them."], "products_less_reactants": {"enthalpy_at_298_K_kJ_per_mol": {"ωB97M-V": 180.4, "PBE0-D3(BJ)": 202.3, "r²SCAN-D4": 240.0, "ωB97M(2)": 313.2, "CCSD(T)": 228.8}, "agreement": "The 5 values agree on its sign. They span 133 kJ/mol, or 74% of ωB97M-V's.", "its_parts_kJ_per_mol": {"ωB97M-V electronic energy": 191.5, "spin–orbit shift": 0.0, "PBE0-D3(BJ) zero-point energy": -16.1, "heating to 298 K": 4.9}, "PBE0-D3(BJ)_entropy_at_298_K_J_per_mol_K": 177, "ωB97M-V_Gibbs_energy_at_1_bar_kJ_per_mol": {"298 K": 128, "500 K": 92, "700 K": 56}, "D3(BJ)_dispersion's_part_of_PBE0's_value_kJ_per_mol": 12.6}, "the_broken_bond_in_PBE0-D3(BJ)": {"ligand": "CO", "distances_Å": {"Mn–C": 1.777}, "bond_order": 1.0, "relaxed_force_constant_N_per_m": 333, "ligand's_intrinsic_charge_e": -0.1, "ligand's_Bader_charge_e": -0.24, "electronic_energy_to_part_the_unrelaxed_fragments_kJ_per_mol": 252, "their_relaxation_afterwards_kJ_per_mol": {"the rest": -36, "the ligand": -3}}, "ceilings_on_the_rate": {"method": "A rough ceiling, as no path was searched: the equilibrium constant, times the rate at which the two products would rejoin if every collision of hard spheres 5 Å across did so, and at most kT/h. A barrier to rejoining, a change of spin or the need to line up makes the real rate lower, perhaps by powers of ten. It's the forward rate alone, in the high-pressure limit, so a small molecule at a reactor's pressure can be far slower, and a surface far faster. The rates aren't checked against measurements, and an error of 10 kJ/mol changes one 8-fold at 300 °C. The methods share their entropies, whose error can be tenfold too, and isn't in the spread.", "200 °C": {"log10_of_the_rate_per_s": {"ωB97M-V": -0.8, "PBE0-D3(BJ)": -3.2, "r²SCAN-D4": -7.3, "ωB97M(2)": -15.4, "CCSD(T)": -6.1}, "spread_across_methods_in_powers_of_ten": 14.7, "in_ωB97M-V": {"set_by": "the products' parting", "ΔH_kJ_per_mol": 181, "log10_of_the_prefactor_of_exp(−ΔH/RT)_per_s": 19.2}}, "300 °C": {"log10_of_the_rate_per_s": {"ωB97M-V": 2.7, "PBE0-D3(BJ)": 0.7, "r²SCAN-D4": -2.7, "ωB97M(2)": -9.4, "CCSD(T)": -1.7}, "spread_across_methods_in_powers_of_ten": 12.1, "in_ωB97M-V": {"set_by": "the products' parting", "ΔH_kJ_per_mol": 180, "log10_of_the_prefactor_of_exp(−ΔH/RT)_per_s": 19.1}}, "400 °C": {"log10_of_the_rate_per_s": {"ωB97M-V": 5.1, "PBE0-D3(BJ)": 3.4, "r²SCAN-D4": 0.5, "ωB97M(2)": -5.2, "CCSD(T)": 1.3}, "spread_across_methods_in_powers_of_ten": 10.3, "in_ωB97M-V": {"set_by": "the products' parting", "ΔH_kJ_per_mol": 179, "log10_of_the_prefactor_of_exp(−ΔH/RT)_per_s": 19.0}}}, "species": [{"species": "Mn(MeCp)(CO)3", "name": "tricarbonyl(methylcyclopentadienyl)manganese", "formula": "C9H7MnO3", "spin": "singlet", "spins_tried": ["singlet", "triplet", "quintet"], "starts_relaxed": {"by the learned potential": 36, "by DFT, until clearly higher": 5}, "in_PBE0-D3(BJ)": {"bonds_to_the_centre": [{"ligand": "MeCp", "count": 1, "binds": "by 5 of its 5 possible donor atoms", "distances_Å": {"Mn–C": [2.124, 2.125, 2.13, 2.132, 2.151]}, "sum_of_those_bonds'_orders": 1.24, "ligand's_intrinsic_charge_e": -0.24}, {"ligand": "CO", "count": 3, "distances_Å": {"Mn–C": 1.776}, "bond_order": 1.0, "relaxed_force_constant_N_per_m": 333, "ligand's_intrinsic_charge_e": -0.11}], "angles_degrees": {"C–Mn–C": [92, 93], "C–Mn–MeCp": [123, 124]}, "centre's_charge_e": {"intrinsic": 0.56, "Bader": 0.94}, "dipole_moment_D": 3.77, "highest_filled_level_eV": -6.8, "orbital_gap_eV": 6.32, "zero_point_energy_kJ_per_mol": 368.0, "entropy_at_298_K_J_per_mol_K": 459, "strongest_harmonic_infrared_bands_[cm⁻¹,km/mol]": [[572, 46], [678, 149], [713, 107], [2060, 1980], [2126, 819]], "atoms_Å": "Mn 0.000 0.000 0.000; C 2.007 -0.709 -0.084; C 1.412 -0.894 -1.355; C 1.289 -2.184 -2.090; C 1.019 0.386 -1.832; C 1.392 1.354 -0.861; C 2.000 0.683 0.219; H 2.407 -1.493 0.540; H 2.172 -2.341 -2.714; H 0.415 -2.191 -2.741; H 1.210 -3.026 -1.403; H 0.536 0.583 -2.776; H 1.223 2.418 -0.930; H 2.384 1.140 1.117; C -1.162 -1.287 -0.382; O -1.888 -2.129 -0.656; C -1.268 1.243 -0.055; O -2.065 2.063 -0.112; C -0.198 -0.240 1.749; O -0.286 -0.398 2.879"}}, {"species": "Mn(MeCp)(CO)2", "name": "dicarbonyl(methylcyclopentadienyl)manganese", "formula": "C8H7MnO2", "spin": "triplet", "⟨S²⟩_in_ωB97M-V": 2.039, "spins_tried": ["singlet", "triplet", "quintet"], "electronic_energies_of_other_low_spins_over_this_one_kJ_per_mol": {"broken-symmetry singlet (a mixture of spins, with ⟨S²⟩ = 0.19 in ωB97M-V)": {"ωB97M-V": 19.5, "PBE0-D3(BJ)": 27.0, "r²SCAN-D4": 13.3, "ωB97M(2)": -24.1}}, "starts_relaxed": {"by the learned potential": 78, "by DFT, until clearly higher": 7}, "in_PBE0-D3(BJ)": {"bonds_to_the_centre": [{"ligand": "MeCp", "count": 1, "binds": "by 5 of its 5 possible donor atoms", "distances_Å": {"Mn–C": [2.122, 2.122, 2.169, 2.17, 2.187]}, "sum_of_those_bonds'_orders": 1.16, "ligand's_intrinsic_charge_e": -0.41}, {"ligand": "CO", "count": 2, "distances_Å": {"Mn–C": 1.82}, "bond_order": 0.98, "relaxed_force_constant_N_per_m": 247, "ligand's_intrinsic_charge_e": -0.16}], "angles_degrees": {"C–Mn–C": [103], "C–Mn–MeCp": [128, 129]}, "centre's_charge_e": {"intrinsic": 0.73, "Bader": 0.96}, "centre's_intrinsic_spin_population": 1.99, "dipole_moment_D": 2.42, "highest_filled_level_eV": -5.88, "orbital_gap_eV": 3.38, "zero_point_energy_kJ_per_mol": 338.6, "entropy_at_298_K_J_per_mol_K": 438, "strongest_harmonic_infrared_bands_[cm⁻¹,km/mol]": [[557, 103], [628, 32], [830, 40], [2015, 1880], [2107, 828]], "atoms_Å": "Mn 0.000 0.000 0.000; C 1.790 -1.030 0.667; C 1.746 -1.083 -0.751; C 1.777 -2.314 -1.589; C 1.774 0.256 -1.222; C 1.793 1.129 -0.111; C 1.803 0.324 1.072; H 1.769 -1.891 1.320; H 1.276 -2.156 -2.544; H 1.291 -3.150 -1.085; H 2.809 -2.604 -1.797; H 1.739 0.547 -2.262; H 1.825 2.206 -0.142; H 1.843 0.690 2.085; C -1.202 -1.132 -0.766; O -1.893 -1.886 -1.279; C -1.057 1.217 0.841; O -1.660 2.017 1.394"}}, {"species": "CO", "name": "carbon monoxide", "formula": "CO", "smiles": "[C-]#[O+]", "spin": "singlet"}], "notes_on_the_results": {"doubts": ["ωB97M-V's reaction energy is 48 kJ/mol below CCSD(T)'s 240 (both electronic), so the main value is unsure.", "The reaction energy by ωB97M(2) lies 73 kJ/mol outside the range of ωB97M-V, PBE0-D3(BJ) and r²SCAN-D4. Either side may be wrong, as where one determinant describes a species badly.", "The methods disagree on the spin of Mn(MeCp)(CO)2: the broken-symmetry singlet (a mixture of spins, with ⟨S²⟩ = 0.19 in ωB97M-V) is lower in ωB97M(2). Every value is for the triplet."]}, "run_times": ["search over shapes, conformers and spins, with the learned potential OrbMol-v2, 3 runs (2 to 20 atoms): 11 to 264 s each on 4 vCPUs (AMD EPYC, Intel Xeon).", "PBE0-D3(BJ) relaxations and vibrations, in the DFT code, 2 runs (18 to 20 atoms): 1,355 to 3,070 s each on 8 vCPUs (AMD EPYC).", "single points in four functionals, with PBE0's charges and bond orders, in the DFT code, 3 runs (18 to 20 atoms): 309 to 787 s each on 8 vCPUs (AMD EPYC).", "PBE0-D3(BJ) relaxations and vibrations, in the DFT code (2 atoms): 6 s on 4 vCPUs (AMD EPYC).", "single points in four functionals, with PBE0's charges and bond orders, in the DFT code (2 atoms): 9 s on 4 vCPUs (AMD EPYC).", "CCSD(T) in a triple-zeta basis, and MP2 in a quadruple-zeta one, in the DFT code, 2 runs (18 to 20 atoms): 38 to 230 s each on one H200.", "CCSD(T) in a triple-zeta basis, and MP2 in a quadruple-zeta one, in the DFT code (2 atoms): 3 s on 4 vCPUs (AMD EPYC).", "PBE0-D3(BJ) single points of the two unrelaxed fragments, in the DFT code (18 atoms): 26 s on 8 vCPUs (AMD EPYC)."]}